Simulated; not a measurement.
{"film": "amorphous Ga–Zn oxide (Ga:Zn = 2:1)", "defect": "one N in place of an O", "series": "N atoms in place of O in amorphous Ga–Zn oxide (Ga:Zn = 2:1), from site to site", "method": "Plane-wave PAW DFT in our DFT code, at the one k-point (¼, ¼, ¼) and at the film's own fixed lattice. r²SCAN found the structures, with the middle of a smooth cutoff at 330 eV in the searches and then at 540 eV. HSE06, DD-PBE0 and HISS are single points at those structures, at 510 eV. DD-PBE0 has 1/ε∞ = 0.313 of exact exchange, by the film's calculated ε∞, and HISS is a double range-separated hybrid. An even number of electrons was relaxed without spin, and then tested for a lower magnetic state in r²SCAN, but not in the hybrids. \"HSE06, relaxed\" is no single point, but has each structure converged again in HSE06. At each charge DFT relaxed starting structures about the site. Where a first round of those gave a form of the wanted sort, with an even number of electrons, a learned potential proposed more. The lowest form of that sort was taken, which needn't be the lowest in the cell. Where hops were searched, it then settled, step by step, into any lower minimum that it reaches with its charge kept, either over less than 0.2 eV or, if that minimum is no hop away, by a way no higher than its lowest hop. The film wasn't annealed about it. At −1 it's the ion N³⁻ at the chosen O's site, or within 2.5 Å of it. At 0 that N has one hole, and at +1 it's bonded to a neighbouring O, wherever the two then lie. A lone N with two holes, or one that is bonded to several O, wasn't searched. A single hole counts as trapped if two atoms have at least 0.45 of its spin in r²SCAN, by Hirshfeld's moments. r²SCAN tends to spread a hole, and to distort the film too little about it. It may find none where a hybrid would, and the hybrids' single points may bind one too weakly. That, or a missed form, would make the correlation energy U too low. A formation energy has the Fermi level at the same method's conduction edge, counts N from ½N₂ and O from ½O₂ at rest, and has Kumagai and Oba's correction for a charge's images. A level (q/q′) is the Fermi level at which those charges' lowest forms tie. Unless they say otherwise, levels are counted from the same method's conduction edge in the perfect cell, with its atoms at rest, so a positive one is in the band. The valence edge is that cell's highest filled level, and a level under it means that the holes would rather be in the band. Two charges' forms may lie at different places, and what is calculated from both then includes the energy of that move. The edges are from a 2×2×2 mesh through Γ. Electrons that spread over more than a quarter of the atoms are the band's, and give no value. Atoms' charges and spins, lengths and harmonic wavenumbers are r²SCAN's, the last with all but the defect's own atoms held. A free energy adds the ideal gases, those atoms' modes and an O₂'s spin states, less the chosen O's three modes for each O of the film that those atoms include or replace, and no other change in the film's vibrations or edges. To see whether the glass itself had relaxed, each of r²SCAN's forms was undone and relaxed, which can miss a gain. A form one hop away wasn't, and may include one. It's the end of a hop that was recorded, and others may end lower. In, Ga and Zn count as bonded to O, F or N within 2.65, 2.35 and 2.5 Å, and to Cl within 0.35 more. Two anions are bonded within 2.1 Å, or 2.3 with Cl. A metal's count of O leaves out an added O₂. Its bond to O is broken or made if it passes that length by 0.15 Å on both sides. Coordinates are in Å from the middle of the defect's anions, or from the O that has most of a lone hole, as are a form's distances to the chosen site and to other forms. The film's change leaves out any atom that is added or taken out, with its bonds.", "film's_making": "The film is modelled by 8 cubic, periodic and stoichiometric cells of 168 atoms, with no surface and no hydrogen of their own. A learned potential cooled each from a melt, at 10 K/ps from 1,900 to 700 K, at no pressure. r²SCAN relaxed the cells to zero pressure, though a cube keeps a shear stress of about 1 GPa, and aged them: it put a vacancy (neutral, and +2) or a proton at each O, or a hydride beside each metal atom, relaxed, undid that and relaxed again, and kept any form that was over 0.04 eV lower with no O–O or metal–metal bond. A wider search can still find lower ones. A sputtered or ALD film isn't made so, and its structure may differ.", "known_errors": "At 30 sites of ten such defects in three compositions, r²SCAN's search was repeated with up to twice the starts and other random shakes. Of their 55 forms, 51 kept their energy within 0.05 eV. The other four differed by 0.3 to 0.5 eV (20 to 35% of r²SCAN's mean gap), two each way, so a search can miss a lower form. In cells four times as large, relaxed again in r²SCAN at the lower cutoff and with no new search, 55 formation energies moved by 0.13 eV, and 39 levels by 0.12 (root mean squares; both about 9% of that gap). Those of charged added O, of two holes and of two trapped electrons moved by up to 0.5. At the same structures, 16 r²SCAN levels differed in VASP by 0.04 eV, and 47 formation energies by 0.08 (root mean squares; 3 and 6% of that gap). From each method's conduction edge, 27 two-electron levels of added O, and of N, F or Cl in an O's place, lay on average 0.60 eV higher in r²SCAN than in the RPA with G₀W₀'s edge, and 0.42 higher in HSE06 (20 and 14% of G₀W₀'s gap). DD-PBE0's and HISS's differed from the RPA's by 2 and 4% of it (root mean squares).", "lab_check": "No energy or level of this defect in an amorphous film was compared with a measurement, so those and their trends with composition are unchecked. In crystals, the enthalpies of making Zn₃N₂, GaN and InN from their metals' oxides and N₂, with O₂ given off, were compared with measured ones, at 298 K and with r²SCAN's harmonic modes. HSE06's were 8% too low (0.39 eV for each N; a root mean square), which misses our bar of 0.2 eV, DD-PBE0's 8%, r²SCAN's 6% and HISS's 3%. HSE06's changes between metals were off by 22% of the measured changes, within our bar of 50%. In crystalline ZnO, the (0/−1) level's depth under the conduction edge was compared with a measured optical threshold. HSE06's was 45% too shallow (0.95 eV), which misses our bar of 0.3 eV, r²SCAN's 72%, DD-PBE0's 30% and HISS's 27%, though a threshold can overstate a level's depth. There HSE06 puts most of the neutral form's hole on N, as is observed. The level's change between oxides is unchecked. HSE06's gap of amorphous InGaZnO₄ is 21% under measured ones, and DD-PBE0's and HISS's are 8 to 9% over.", "cell": {"atoms": "Ga48 Zn24 O96", "side_Å": 12.83, "film's_density_g/cm³": 5.08}, "site": "cell 1, site 127 (Ga2Zn), an O that was chosen at random, apart from its cell's others", "that_O_in_the_perfect_film": {"its_metals_(and_how_many_O_each_has)": "Ga at 1.81 Å (4 O), Ga at 1.88 Å (4 O), Zn at 1.99 Å (4 O)", "Bader_charge_e": -1.31, "electron's_potential_energy_over_the_mean_at_O_eV": 0.13, "atoms_within_3.5_Å_of_it_xyz": "O 0.00 0.00 0.00; Ga -1.36 0.19 1.18; Ga 1.35 1.30 -0.18; Zn 1.00 -1.31 -1.11; O 2.26 0.19 -1.30; O -1.75 2.03 0.98; O 0.42 2.69 -1.06; O 1.33 -1.52 2.22; O -2.97 -0.55 0.62; O -1.66 -1.95 -1.71; O -0.89 0.28 2.94; Zn -1.13 1.90 -2.18; Ga -2.91 -0.67 -1.24; O -2.69 1.10 -1.50; O 1.75 -2.85 -0.27; O 2.25 2.22 1.16"}, "cell's_gap_eV": {"r²SCAN": 2.09, "HSE06": 3.31, "DD-PBE0": 4.66, "HISS": 4.27, "HSE06, relaxed": 3.34}, "calculated_static_permittivity_in_the_correction": 10.4, "charges": [{"charge": "+1", "starting_structures": "33", "it_is": "N bonded to an O", "bonds": ["O–N at 1.530 Å"], "its_anions": [{"atom": "O", "its_metals_(and_how_many_O_each_has)": "Ga at 1.98 Å (6 O), Zn at 2.13 Å (4 O)", "Bader_charge_e": -0.92}, {"atom": "N", "its_metals_(and_how_many_O_each_has)": "Ga at 1.89 Å (3 O), Ga at 1.91 Å (3 O), Zn at 2.34 Å (4 O)", "Bader_charge_e": -0.94}], "from_the_chosen_site_Å": 1.78, "film's_change": {"furthest_move": "O by 0.85 Å", "move_over_0.5_Å": "2 O and 1 Ga", "bonds_broken": "1 Ga–O and 2 Zn–O", "bonds_made": "2 Ga–O"}, "atoms_within_3.5_Å_xyz": "O -0.45 0.55 0.29; N 0.45 -0.55 -0.29; Ga -0.26 -1.91 0.82; Ga 2.25 0.07 -0.42; Zn -0.01 0.44 -2.36; Ga -2.34 0.45 -0.29; Zn 0.50 2.44 0.02; O 1.58 1.56 -1.42; O -2.06 -1.77 0.16; O -1.80 -0.25 -2.08; Ga 0.24 0.56 2.75; O -0.03 -1.29 2.53; O 0.75 2.20 1.93; Ga -1.95 -2.01 -1.71; O -3.08 0.65 1.50", "its_own_atoms'_wavenumbers_cm⁻¹": [801, 750, 491, 419, 318, 271], "highest_filled_Kohn–Sham_level,_where_it's_over_the_valence_edge_and_lies_at_the_defect,_from_the_conduction_edge_eV": {"r²SCAN": -1.75, "HSE06": -2.84, "DD-PBE0": -4.16, "HISS": -3.77, "HSE06, relaxed": -2.74}, "formation_energy_eV": {"r²SCAN": 5.85, "HSE06": 6.16, "DD-PBE0": 6.86, "HISS": 6.99, "HSE06, relaxed": 6.18}, "of_which_the_images'_correction_in_r²SCAN_eV": 0.12, "to_add_for_a_free_energy_eV": {"against": "1 bar of N₂ and 0.2 bar of O₂"}}, {"charge": "0", "starting_structures": "8, of which 1 shared their charge with a band, or had no bond to hold it", "its_anions": [{"atom": "N", "its_metals_(and_how_many_O_each_has)": "Ga at 1.86 Å (3 O), Ga at 1.93 Å (3 O), Zn at 1.96 Å (3 O)", "Bader_charge_e": -1.16, "spin": 0.76}], "atoms_with_at_least_0.1_of_the_hole's_spin": [{"atom": "N", "its_metals_(and_how_many_O_each_has)": "Ga at 1.86 Å (3 O), Ga at 1.93 Å (3 O), Zn at 1.96 Å (3 O)", "Bader_charge_e": -1.16, "spin": 0.76, "is_the_defect's_own_atom": true}], "from_the_chosen_site_Å": 0.16, "film's_change": {"furthest_move": "O by 0.08 Å"}, "atoms_within_3.5_Å_xyz": "N 0.00 0.00 0.00; Ga -1.46 0.26 1.13; Ga 1.32 1.39 -0.25; Zn 0.95 -1.20 -1.22; O 2.24 0.32 -1.42; O 1.24 -1.39 2.08; O -1.80 2.11 0.90; O 0.37 2.75 -1.16; O -1.01 0.38 2.90; O -1.75 -1.87 -1.82; O -3.09 -0.42 0.54; Zn -1.18 2.00 -2.31; O 1.76 -2.74 -0.42; Ga -2.99 -0.58 -1.32; O -2.70 1.18 -1.57; O 2.23 2.35 1.06; O -1.47 -2.97 1.05", "formation_energy_eV": {"r²SCAN": 4.37, "HSE06": 4.51, "DD-PBE0": 4.53, "HISS": 4.59, "HSE06, relaxed": 4.5}}, {"charge": "−1", "starting_structures": "22", "it_is": "a nitride ion", "its_anions": [{"atom": "N", "its_metals_(and_how_many_O_each_has)": "Ga at 1.83 Å (3 O), Ga at 1.91 Å (3 O), Zn at 1.94 Å (3 O), Zn at 2.20 Å (4 O)", "Bader_charge_e": -1.58}], "from_the_chosen_site_Å": 0.43, "film's_change": {"furthest_move": "Zn by 0.49 Å"}, "atoms_within_3.5_Å_xyz": "N 0.00 0.00 0.00; Ga -1.14 0.04 1.44; Ga 1.53 1.13 0.16; Zn 1.11 -1.41 -0.74; Zn -0.79 1.41 -1.49; O 2.51 0.04 -0.95; O 0.71 2.66 -0.65; O -1.62 1.91 1.38; Ga -2.76 -0.82 -0.87; O -1.60 -2.17 -1.41; O -2.65 0.96 -1.16; O -2.82 -0.70 0.99; O -0.72 0.10 3.24; O 1.49 -1.66 2.53; O 0.41 1.58 -3.01", "its_own_atoms'_wavenumbers_cm⁻¹": [801, 555, 394], "highest_filled_Kohn–Sham_level,_where_it's_over_the_valence_edge_and_lies_at_the_defect,_from_the_conduction_edge_eV": {"r²SCAN": -0.99, "HSE06": -2.05, "DD-PBE0": -3.33, "HISS": -2.88, "HSE06, relaxed": -2.09}, "formation_energy_eV": {"r²SCAN": 3.77, "HSE06": 3.52, "DD-PBE0": 3.04, "HISS": 3.4, "HSE06, relaxed": 3.49}, "of_which_the_images'_correction_in_r²SCAN_eV": 0.14, "to_add_for_a_free_energy_eV": {"against": "1 bar of N₂ and 0.2 bar of O₂", "100 °C": -0.05}}], "between_the_charges'_forms_in_r²SCAN_Å": {"+1 and 0": 1.9, "+1 and −1": 1.7, "0 and −1": 0.6}, "levels_from_the_conduction_edge_eV": {"(+1/−1)": {"r²SCAN": -1.04, "HSE06": -1.32, "DD-PBE0": -1.91, "HISS": -1.8, "HSE06, relaxed": -1.34}, "(+1/0)": {"r²SCAN": -1.47, "HSE06": -1.66, "DD-PBE0": -2.34, "HISS": -2.4, "HSE06, relaxed": -1.68}, "(0/−1)": {"r²SCAN": -0.61, "HSE06": -0.99, "DD-PBE0": -1.49, "HISS": -1.19, "HSE06, relaxed": -1.01}}, "those_levels_over_the_valence_edge_eV": {"(+1/−1)": {"r²SCAN": 1.05, "HSE06": 1.98, "DD-PBE0": 2.74, "HISS": 2.47, "HSE06, relaxed": 2.0}, "(+1/0)": {"r²SCAN": 0.62, "HSE06": 1.65, "DD-PBE0": 2.32, "HISS": 1.87, "HSE06, relaxed": 1.67}, "(0/−1)": {"r²SCAN": 1.48, "HSE06": 2.32, "DD-PBE0": 3.17, "HISS": 3.07, "HSE06, relaxed": 2.33}}, "correlation_energy_U,_the_second_electron's_level_less_the_first's_eV": {"r²SCAN": 0.87, "HSE06": 0.67, "DD-PBE0": 0.85, "HISS": 1.2, "HSE06, relaxed": 0.67}, "stablest_of_these_charges_at_the_conduction_edge,_before_any_hop": {"r²SCAN": "−1", "HSE06": "−1", "DD-PBE0": "−1", "HISS": "−1", "HSE06, relaxed": "−1"}, "those_methods_agree_on_it": true, "formation_energy_of_this_site's_bare_vacancy,_before_any_settling_elsewhere,_by_charge_eV": {"+2": {"r²SCAN": 3.59, "HSE06": 3.89, "DD-PBE0": 5.06, "HISS": 4.87, "HSE06, relaxed": 3.93}, "0": {"r²SCAN": 3.88, "HSE06": 3.7, "DD-PBE0": 3.81, "HISS": 4.06, "HSE06, relaxed": 3.69}}, "energy_of_filling_it_from_½N₂,_with_electrons_at_the_conduction_edge_eV": {"from charge 0 to −1": {"r²SCAN": -0.11, "HSE06": -0.18, "DD-PBE0": -0.77, "HISS": -0.66, "HSE06, relaxed": -0.2}, "from charge +2 to −1": {"r²SCAN": 0.17, "HSE06": -0.37, "DD-PBE0": -2.02, "HISS": -1.47, "HSE06, relaxed": -0.44}}, "note_on_the_runs": "A run of rough relaxations has up to four, with the time of all and the steps of the longest.", "run_times": ["rough r²SCAN relaxations of a search, in our DFT code, 26 runs (168 atoms): 112 to 2,075 s each on 4 vCPUs (AMD EPYC, Intel Xeon).", "relaxations with a learned potential, and not DFT, 2 runs (168 atoms): 5 s each on one shared H100.", "r²SCAN relaxation and single point, in our DFT code, 3 runs (168 atoms): 177 to 388 s each on 8 vCPUs (AMD EPYC).", "single points in HSE06, DD-PBE0, HISS, with the search for lower states, in our DFT code, 3 runs (168 atoms): 38 to 88 s each on one H100.", "HSE06 relaxation and single point, in our DFT code, 3 runs (168 atoms): 21 to 38 s each on one H100.", "r²SCAN force constants by finite differences, in our DFT code, 3 runs (168 atoms): 304 to 360 s each on 8 vCPUs (AMD EPYC, Intel Xeon).", "the molecule N₂ in each method, with its modes, in our DFT code (2 atoms): 212 s on 8 vCPUs (Intel Xeon).", "the molecule O₂ in each method, in our DFT code (2 atoms): 43 s on one H200.", "rough r²SCAN relaxations of a search, in our DFT code (168 atoms): 7 s on one H200.", "r²SCAN relaxation and single point, in our DFT code (168 atoms): 11 s on one H200.", "single points in HSE06, DD-PBE0, HISS, with the search for lower states, in our DFT code (168 atoms): 36 s on one H200.", "HSE06 relaxation and single point, in our DFT code (168 atoms): 18 s on one H200.", "single points in r²SCAN, HSE06, DD-PBE0, HISS, with the search for lower states, in our DFT code (168 atoms): 130 s on one H200.", "single points in HSE06, with the search for lower states, in our DFT code (168 atoms): 34 s on one H200."]}